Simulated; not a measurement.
{"series": "H as an interstitial at the grain boundaries of RhAl (CsCl type)", "what_changes": "the boundary", "about": "These values are gathered from the members' own records, and the series may have further members that aren't given here. A pair of members is compared in the methods that have both. The methods disagree on it if two put it in opposite orders, each by more than any stated margin, and it's otherwise too close to tell if one is within that margin. Signs are counted likewise. A percentage is null where the mean size is within the margin. Agreement between methods doesn't show that they're right.", "quantities": [{"quantity": "segregation energy, in eV: the guest's lowest form at the boundary less its lowest in the bulk, so negative where it's bound", "methods_and_checks": ["r²SCAN relaxations, from a learned potential's search, with the other methods as single points on those structures, scaled to their own lattices. They're at 0 K, with one guest in a small periodic cell. A guest is kept to its named sort of site, in the bulk too, though it may prefer another. In our tests on 6 cases in conducting compounds, twice the area moved the lowest segregation energy by 0.03 eV on average (3% of the mean size, and at most 0.05 eV), and the change in the work of separation by 0.02 eV on average (2% of the mean size, and at most 0.03 eV). Harder searches on other potentials found a form over 0.05 eV lower, in the bulk or at the boundary, in 1 of 20 random cases, and on the faces in 1 of 20. The wider cells were of NiAl, RuAl and TiN, the searches were in those, ZrN and TaN, and neither had a silicide or an antisite. An added guest in a conducting compound has many forms. Too few measurements could be compared to pass or fail our segregation energies in conducting compounds. Against the only one, a loosely measured free energy in NiAl, r²SCAN bound the guest too strongly, by 438% of the measured size."], "members": [{"member": "Σ3 (112)[1-10] symmetric tilt boundary", "r²SCAN": -1.02, "PBEsol": -0.97, "RPBE": -0.93}, {"member": "Σ5 (310)[001] symmetric tilt boundary", "r²SCAN": -1.47, "PBEsol": -1.42, "RPBE": -1.3}, {"member": "Σ3 (111)[1-10] symmetric tilt boundary", "r²SCAN": -0.94, "PBEsol": -0.96, "RPBE": -0.85}], "agreement": {"margin": 0.05, "all methods": {"on_each_member's_sign": {"agree": 3, "disagree": 0}, "on_each_pair's_order": {"agree": 2, "disagree": 0, "too_close_to_tell": 1}}, "PBEsol against r²SCAN": {"on_each_member's_sign": {"agree": 3, "disagree": 0}, "on_each_pair's_order": {"agree": 2, "disagree": 0, "too_close_to_tell": 1}, "mean_difference": 0.0267, "mean_absolute_difference_as_percent_of_the_mean_size": 3.5, "mean_absolute_difference_in_changes_between_members_as_percent_of_their_mean_size": 13.2}, "RPBE against r²SCAN": {"on_each_member's_sign": {"agree": 3, "disagree": 0}, "on_each_pair's_order": {"agree": 3, "disagree": 0}, "mean_difference": 0.117, "mean_absolute_difference_as_percent_of_the_mean_size": 10.2, "mean_absolute_difference_in_changes_between_members_as_percent_of_their_mean_size": 15.1}}}, {"quantity": "change in the ideal work of separation, in eV for each guest, when the boundary is parted into two free faces, with the guest in its lowest form on or just under either face", "methods_and_checks": ["r²SCAN relaxations, from a learned potential's search, with the other methods as single points on those structures, scaled to their own lattices. They're at 0 K, with one guest in a small periodic cell. A guest is kept to its named sort of site, in the bulk too, though it may prefer another. In our tests on 6 cases in conducting compounds, twice the area moved the lowest segregation energy by 0.03 eV on average (3% of the mean size, and at most 0.05 eV), and the change in the work of separation by 0.02 eV on average (2% of the mean size, and at most 0.03 eV). Harder searches on other potentials found a form over 0.05 eV lower, in the bulk or at the boundary, in 1 of 20 random cases, and on the faces in 1 of 20. The wider cells were of NiAl, RuAl and TiN, the searches were in those, ZrN and TaN, and neither had a silicide or an antisite. An added guest in a conducting compound has many forms. Too few measurements could be compared to pass or fail our changes to cohesion in conducting compounds. r²SCAN had the right sign for 0 of 2 guests that mechanical tests find to strengthen NiAl's boundaries, or for 2 of 2 with the guest left where the cut finds it. No other compound was checked."], "members": [{"member": "Σ3 (112)[1-10] symmetric tilt boundary", "r²SCAN": -0.78, "PBEsol": -0.68, "RPBE": -0.67}, {"member": "Σ5 (310)[001] symmetric tilt boundary", "r²SCAN": -0.67, "PBEsol": -0.65, "RPBE": -0.66}, {"member": "Σ3 (111)[1-10] symmetric tilt boundary", "note": "So its faces are metastable, and the value of a guest that disturbs them is unsure by up to about 0.3 eV. ", "r²SCAN": -1.27, "PBEsol": -1.07, "RPBE": -1.12}], "agreement": {"margin": 0.05, "all methods": {"on_each_member's_sign": {"agree": 3, "disagree": 0}, "on_each_pair's_order": {"agree": 2, "disagree": 0, "too_close_to_tell": 1}}, "PBEsol against r²SCAN": {"on_each_member's_sign": {"agree": 3, "disagree": 0}, "on_each_pair's_order": {"agree": 2, "disagree": 0, "too_close_to_tell": 1}, "mean_difference": 0.107, "mean_absolute_difference_as_percent_of_the_mean_size": 11.8, "mean_absolute_difference_in_changes_between_members_as_percent_of_their_mean_size": 30.0}, "RPBE against r²SCAN": {"on_each_member's_sign": {"agree": 3, "disagree": 0}, "on_each_pair's_order": {"agree": 2, "disagree": 0, "too_close_to_tell": 1}, "mean_difference": 0.09, "mean_absolute_difference_as_percent_of_the_mean_size": 9.9, "mean_absolute_difference_in_changes_between_members_as_percent_of_their_mean_size": 23.3}}}]}